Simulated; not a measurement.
{"formula": "Ca2Ag12Al5", "space_group": "R-3m", "property": "relaxed structure and formation energy", "method": {"name": "r²SCAN", "program": "dft", "known_error": "On alloys and other crystals with few anions or none in our tests, it missed measured formation enthalpies by 0.05 eV per atom and volumes by 1.5% on average. Its competing phases and elements may have used any of our builds. Put on one zero, their energies agreed within 0.13 meV per atom in nine of ten, but about one magnetic run in fifty ended in another state."}, "notes": ["A learned potential took the relaxation's first steps, and DFT finished it. No distortion of lower symmetry was looked for, except any that an order of spins or orbitals brings, so the crystal may be unstable against one.", "The hull is built from a list of measured and predicted phases of these elements, in the same method. Most of those were relaxed by a learned potential and then loosely by DFT, which in a few left the potential's cell as it was.", "In our tests the cohesive energies of 22 transition metals missed by 0.4 eV per atom on average, and a compound carries its elements' errors in proportion.", "The states at the Fermi level are averaged over about 0.1 eV.", "A label such as Ag1 counts that element's sites, in the structure's order.", "The formation energy is relative to fcc Ca, fcc Ag and fcc Al.", "Our list of phases has no other structure of this formula, so none was compared."], "values": {"formation_energy_eV_per_atom": -0.17, "energy_above_hull_meV_per_atom": 25, "cohesive_energy_eV_per_atom": 3.15, "band_gap_eV": 0.0, "states_at_fermi_level_per_eV_per_atom": 0.26, "unenhanced_sommerfeld_coefficient_mJ_per_K2_per_mol_of_atoms": 0.6, "density_g_per_cm3": 7.06, "volume_Å3_per_atom": 18.7, "magnetic_order": "none", "dimensions_of_bonding": 3, "is_polar": false, "nearest_neighbours_Å": {"Ag–Al": 2.66, "Al–Al": 2.66, "Ca–Ag": 3.3}, "neighbours": {"Ca": "15 Ag at 3.30 to 3.72 Å and 4 Al (1 at 3.49 and 3 at 3.67 Å)", "Ag1": "4 Al (2 at 2.74 and 2 at 3.10 Å), 6 Ag (2 at 2.80, 2 at 2.83 and 2 at 2.93 Å) and 2 Ca at 3.30 Å", "Ag2": "3 Al (2 at 2.66 and 1 at 2.87 Å), 6 Ag (2 at 2.83, 2 at 2.86 and 2 at 2.93 Å) and 3 Ca (1 at 3.43, 1 at 3.44 and 1 at 3.72 Å)", "Al1": "4 Al (1 at 2.66 and 3 at 2.89 Å), 9 Ag (3 at 2.87 and 6 at 3.10 Å) and 1 Ca at 3.49 Å", "Al2": "8 Ag (4 at 2.66 and 4 at 2.74 Å), 2 Al at 2.89 Å and 2 Ca at 3.67 Å [icosahedron]"}, "lowest_mixture_of_other_formulas": [{"formula": "CaAg8Al4", "space_group": "I4/mmm", "share_of_atoms": 0.684, "formation_energy_eV_per_atom": -0.183, "structure_is_from": "OQMD"}, {"formula": "CaAg4Al", "space_group": "Cmmm", "share_of_atoms": 0.316, "formation_energy_eV_per_atom": -0.223, "structure_is_by_analogy": true}], "energy_above_that_mixture_meV_per_atom": 25}, "structure": {"cell": {"a": 9.374, "c": 14.005}, "sites": [["Ca", "6c", 0, 0, 0.3438], ["Ag", "18f", 0.299, 0, 0], ["Ag", "18h", 0.1593, 0.8407, 0.183], ["Al", "6c", 0, 0, 0.0949], ["Al", "9d", 0.5, 0, 0.5]], "relaxed_in": "r²SCAN", "before_relaxation": {"source": "a calculated one from the Alexandria database", "space_group": "R-3m", "cell": {"a": 9.445, "c": 14.23}, "sites": [["Ca", "6c", 0, 0, 0.3428], ["Ag", "18f", 0.3007, 0, 0], ["Ag", "18h", 0.1581, 0.8419, 0.1821], ["Al", "6c", 0, 0, 0.092], ["Al", "9d", 0.5, 0, 0.5]]}}, "notes_on_the_results": {"notes": ["The relaxed crystal is itself among the listed phases, one from Alexandria.", "No lower state came from starting with parallel spins."]}, "run_times": {"relaxation_and_ground_state": ["The learned potential PET-MAD, first guess at the structure, which DFT may not use (19 atoms): 17 s on 4 vCPUs (AMD EPYC).", "r²SCAN single point, 2 runs (19 atoms): 27 s (108 k-points, light settings) and 37 s (32 k-points, spin-polarised) on 4 vCPUs (Intel Xeon).", "r²SCAN single point, 3 runs (19 atoms): from 8 s (108 k-points, spin-polarised, light settings) to 12 s (7×7×7 k-mesh) on 16 vCPUs, summing to 30 s.", "r²SCAN relaxation (19 atoms, 112 k-points, 5 steps): 14 s on 16 vCPUs (AMD EPYC).", "r²SCAN single point with band energies (19 atoms, 175 k-points, bands at 101 k-points): 19 s on 16 vCPUs (AMD EPYC).", "Together these used 22 vCPU-minutes."]}}